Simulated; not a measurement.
{"formula": "TaCrMn", "space_group": "Imma", "property": "surface energy and work function", "of": {"face": "(0 1 1)", "terminations": ["Ta, with Mn at 0.50 Å beneath it as cut", "Cr2Mn, with Ta at 1.51 Å beneath it as cut"]}, "method": {"name": "r²SCAN on a slab", "program": "dft", "known_error": "In our r²SCAN tests on four faces of Fe and Ni, work functions were 0.25 to 1.0 eV too low, and Fe's mean surface energy matched measurement; other magnets' are untested."}, "notes": ["The slab was started in the crystal's magnetic order, and no other was tried at the face.", "The surface stress is rough: in our test on one face of a metal, it went from 0.8 to 1.9 N/m with the mesh and the thickness.", "The moments are sizes, for each element's outermost atoms, however deep those lie. Each is within a sphere whose radius is about 0.4 of its atom's shortest bond, so a change in that bond at the face changes the value by that alone.", "The cut breaks 29.4 Ta–Cr (2.83 to 2.90 Å), 14.7 Ta–Mn (2.84 to 2.86 Å), 9.8 Cr–Mn (2.43 to 2.44 Å), 4.9 Mn–Mn (2.49 Å) and 4.9 Ta–Ta (3.02 Å) bonds per nm², for the two new faces together.", "The slab's two sides differ, so its energy and stress are their means, and any pair of numbers is in the order of the terminations.", "The slab is bare and stoichiometric. A learned potential (PET-OMat) chose its cut and starting positions, from which r²SCAN relaxed it, with its middle held. A reconstruction may have been missed, and no other thickness was tried.", "The values leave out spin–orbit coupling.", "The remaining notes are on the crystal's structure and ground state.", "r²SCAN puts the magnetic metals Cr, Fe and Co too low in energy beside many of their compounds, so one that has been made can seem unstable, most of all where that element is among its competing phases.", "r²SCAN can give a metal moments that are too large, or that the real one lacks, and can choose the wrong order."], "caution": "Some of these results are doubtful; see the notes after them.", "structure": {"cell": {"a": 4.811, "b": 4.978, "c": 6.856}, "sites": [["Ta", "4e", 0, 0.25, 0.6246], ["Cr", "4c", 0.25, 0.25, 0.25], ["Mn", "4a", 0, 0, 0]], "relaxed_in": "r²SCAN", "starting_structure": "a calculated one from the Alexandria database", "slab": {"atoms": 36, "thickness_A": 12.1, "surface_cell": {"a": 4.86, "b": 8.38, "gamma": 89.1}}}, "values": {"mean_surface_energy_J_per_m2": 2.52, "work_function_eV": [4.42, 4.32], "mean_tensile_surface_stress_averaged_over_directions_N_per_m": 1.4, "outer_atoms_move_out_from_slab_middle_A": [{"Ta": -0.25}, {"Mn": 0.65, "Cr": {"least": 0.13, "greatest": 0.28}}], "moment_within_spheres_of_topmost_atoms_μB": [{"Mn": 3.64, "Cr": {"least": 0.04, "greatest": 0.72}}, {"Mn": 4.01, "Cr": 3.37}], "their_moment_within_spheres_in_the_crystal_μB": [{"Mn": 2.15, "Cr": {"least": 0, "greatest": 1}}, {"Mn": 2.15, "Cr": {"least": 0, "greatest": 1}}]}, "ground_state": {"method": "r²SCAN", "program": "dft", "energy_above_hull_meV_per_atom": 90, "magnetic_order": "antiferromagnetic"}, "notes_on_the_results": {"notes": ["Relaxing forms new Cr–Cr bonds of 2.55 Å.", "It moves Mn atoms by up to 2.2 Å, so the values are of a face that has rearranged, and may no longer end as it was cut.", "The remaining notes are on the crystal's structure and ground state.", "In its magnetic order, a distortion strains the crystal by up to 0.2%, which is averaged out in the structure that is given."]}, "run_times": {"this_property": ["The learned potential PET-OMat, first guess at the structure, which DFT may not use (12 atoms): 8 s on 4 vCPUs (AMD EPYC).", "The learned potential PET-OMat, screening and relaxations of candidate slabs, 4 runs (at most 96 atoms): from 55 s (1 face) to 4.0 min (12 faces) on 16 vCPUs, summing to 7.3 min.", "r²SCAN relaxation in a fixed cell, 5 runs (spin-polarised, cell with vacuum): from 3.0 min (24 atoms, 64 k-points, 7 steps) to 50 min (72 atoms, 16 k-points, 13 steps) on 16 vCPUs (Intel Xeon), summing to 2.0 h.", "r²SCAN single point, 10 runs (spin-polarised): from 69 s (12 atoms, 1,296 k-points) to 42 min (72 atoms, 36 k-points, cell with vacuum) on 16 vCPUs (Intel Xeon), summing to 94 min.", "Together these used 60 vCPU-hours.", "These runs were for 5 cuts of its faces together."]}}